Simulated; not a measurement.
{"formula": "SrRuIrO6", "space_group": "P312", "property": "refractive index and optical absorption", "method": {"name": "r²SCAN by independent particles, moved to HSE06's gap, without excitons, local fields, phonons or spin–orbit coupling", "program": "dft", "known_error": "In our test on PbTe, whose gap spin–orbit coupling nearly closes, this method falsely made it a solar cell of 28% efficiency."}, "notes": ["Spin–orbit coupling, which is left out, may change the gap and this spectrum.", "The onsets share the error of HSE06's gap. In our one test on a magnet of a 4d or 5d metal HSE06's gap was about 2 eV wider than the measured one, and in 44 magnetic insulators of 3d metals it missed by 0.7 eV on average.", "The remaining notes are on the crystal's structure and ground state.", "The ground state's two gaps alone don't show whether spin–orbit coupling has inverted the bands.", "With spin–orbit coupling a gap in r²SCAN is usually too narrow, unless the bands are inverted, so it needn't be nearer the real one than the gap without.", "The magnetic orders were compared without spin–orbit coupling, which is strong on Ru and Ir, and can change which is lowest.", "r²SCAN can choose the wrong magnetic order, or give one to a crystal that really has none."], "caution": "Some of these results are doubtful; see the notes after them.", "values": {"refractive_index_at_long_wavelengths": 2.77, "electronic_permittivity": 7.69, "refractive_index_at_589_nm": 3.97, "refractive_index_at_589_nm_by_polarisation": {"across c": 4.28, "along c": 3.36}, "birefringence_at_long_wavelengths": 0.726, "birefringence_at_589_nm": 0.917, "abbe_number": null, "onset_of_direct_absorption_at_1_per_μm_eV": 1.82, "onset_above_band_gap_eV": 0.14, "onset_of_direct_absorption_at_10_per_μm_eV": 2.04, "direct_absorption_at_589_nm_per_μm": 21, "efficiency_of_an_ideal_solar_cell_0.5_μm_thick_by_direct_absorption_percent": 24.5}, "structure": {"cell": {"a": 5.259, "c": 5.211}, "sites": [["Sr", "1a", 0, 0, 0], ["Ru", "1d", "1/3", "2/3", 0.5], ["Ir", "1f", "2/3", "1/3", 0.5], ["O", "6l", 0.0018, 0.3832, 0.7017]], "relaxed_in": "r²SCAN", "starting_structure": "a calculated one from the Alexandria database"}, "ground_state": {"method": "r²SCAN", "program": "dft", "energy_above_hull_meV_per_atom": 14, "magnetic_order": "antiferromagnetic"}, "notes_on_the_results": {"notes": ["Spin–orbit coupling takes much of r²SCAN's gap, so this spectrum, which lacks it, may be far from the real one.", "Every transition is moved up by 1.24 eV, which makes the least direct gap 1.77 eV, as in HSE06. The band gap in HSE06 is 1.69 eV, and without phonons nothing is absorbed between the two.", "The transition across r²SCAN's least direct gap is forbidden or nearly so: its Kane energy 2|p|²/m is under 0.01 eV. The first transition at that point whose mean Kane energy is 1 eV or more lies 0.64 eV higher.", "The polarisations' onsets lie close together: their spread, from where one reaches 1 per μm to where all do, is 0.04 eV.", "Up to 9 eV, the mean ε₂, smoothed, has peaks of 18 at 2.6 eV, 4.3 at 4.9 eV and 9.1 at 8.4 eV.", "Light of 589 nm lies above the direct gap, so the index there is the real part of a complex one, which we haven't tested and which can change fast with the wavelength. The mean index doesn't rise from 656 nm to 486, where it is 3.66 and 3.58, so it has no Abbe number.", "Sunlight (AM1.5G) offers 22.8 mA/cm² above the band gap of 1.69 eV, of which a film 500 nm thick on a mirror, with no reflection at its front, absorbs 19.2 by direct transitions. With only the radiative loss of a perfect absorber with that gap, a film's efficiency would be 24.5%. That is as uncertain as the absorption near the edge.", "The shift exceeds the gap that it corrects, so the strength of the absorption near the edge is uncertain. Where that absorption is strong, the index is uncertain too, even at long wavelengths. In a magnet one shift for all transitions is crude, and those within an ion's own shell, which colour many such crystals, are missing. If p, d or f levels of Ir form a band edge, spin–orbit coupling mixes them, which can brighten a weak or forbidden transition, though not one that parity forbids.", "HSE06 can hold up moments and open a false gap in a compound of a 4d or 5d metal that is really a metal, as many ruthenates and molybdates are.", "The remaining notes are on the crystal's structure and ground state.", "Without a U, the gap in r²SCAN of a compound with moments on an open d shell can be several times too narrow."]}, "run_times": {"this_property": ["HSE06 single point with band energies (18 atoms, 32 k-points, bands at 1 k-point, spin-polarised): 56 s on 16 vCPUs (AMD EPYC).", "r²SCAN single point with independent-particle optics, 2 runs (18 atoms, 196 k-points, spin-polarised): 25 s (1 k-point for the optics, 54 empty bands) and 12 min (84 empty bands) on 16 vCPUs (AMD EPYC).", "Together these used 3.6 vCPU-hours."]}}